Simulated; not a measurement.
{"molecule": "CrBr", "what": "How chromium monobromide ionises, takes up an electron and breaks into ions, in the gas", "formula": "BrCr", "about": "Each species is calculated as one molecule in vacuum, in its lowest form found. Molecules are chosen to fill series, and some have never been made.", "series": ["The ions of MBr, in the gas", "The ions of CrX, in the gas", "The ions of CrOₙBr, in the gas", "The ions of CrBrₙ, in the gas", "Ions by the loss of Br from MBr, in the gas", "Ions by the loss of X from CrX, in the gas", "Ions by the loss of Br from CrOₙBr, in the gas", "Ions by the loss of Br from CrBrₙ, in the gas"], "method": {"program": "PySCF 2.15.1, with density fitting. Our own code converges most of its orbitals, by direct minimisation, moves the atoms, and does some of its sums in a faster order.", "structures": "Relaxed in ωB97X-D3(BJ) and def2-TZVP (def2-SVP on C and H past 12 atoms), with core potentials beyond Kr, and with diffuse s and p functions for an anion. Differences of its forces gave the harmonic vibrations. Hirshfeld's charges and spins rest on spherical, spin-restricted Hartree–Fock atoms in their ground configurations, with fractional fillings.", "search": "A neutral's shapes, conformers and spins were searched with the learned potential OrbMol-v2, and then with DFT. Each ion was relaxed in its likely spins, first in def2-SVP, from the neutral's structure, from forms that the potential proposed and, with up to 8 atoms, from stretched and bent ones. It's the lowest form that any start reached, even if its bonds changed. Other isomers weren't searched for, and may lie lower.", "energies": "Differences of single points on those structures, with all electrons and scalar relativity (X2C), in x2c-TZVPPall with diffuse s, p and d functions (on H, x2c-TZVPall with a diffuse s). Each electronic state is the lowest found in ωB97X-D3(BJ), and the other methods start from it. Open shells are unrestricted, and so is a singlet where that was found to lower it. The main method is ωB97M-V, whose VV10 term is added after convergence, and B2GP-PLYP is a double hybrid. Each species has the spin that is lowest in ωB97M-V, unless all three other functionals put another lower. PBE0, and r²SCAN more so, tend to spread a hole or an extra electron too widely, which makes such ions too stable. An anion counts only if it holds its electron, in ωB97M-V and at its own structure, since the energy of one that doesn't depends on the basis.", "CCSD(T)": "On BHandHLYP's determinant of the same state, in x2c-QZVPPall with diffuse s to f functions (on H, x2c-TZVPPall with diffuse s and p). The empty orbitals are cut to the natural ones with fillings over about 10⁻⁴, and MP2 adds the rest. The valence is correlated, with the outer core of groups 1 to 12 and the filled d shell of groups 13 and 14. It isn't extrapolated to a complete basis.", "shared_terms": "Every method's value includes the same spin–orbit shift, from two-component X2C with Boettger's screening, in a split-valence basis, with 30% exact and 70% non-collinear Slater exchange, whose spin part is scaled where a transition metal's spin would otherwise change. In tests that scaling itself lowered a state by up to 0.14 eV (2% of an ionisation energy), and which states had it isn't recorded. The shift can also miss much of a degenerate level's lowering, which matters most in small radicals of heavy metals. Adiabatic values and thresholds are for 0 K, with the same unscaled zero-point energies. Vertical ones have none. An affinity is positive where the anion lies below the neutral.", "neutrals_whose_search_was_refined_in_PBE0-D3(BJ)_in_dft": ["CrBr"]}, "checks_against_measurements": ["On 24 measured vertical ionisation energies of transition metals' compounds (d⁰ and d¹⁰ halides and oxides, metallocenes and two carbonyls), ωB97M-V is off by a mean of 0.22 eV (2.3%), which passes the limit of 5% that was set beforehand, as do its trends. It had no case like this one, so this counts as unchecked.", "On 23 measured adiabatic ionisation energies of transition metals' compounds (small oxides, carbonyls, Cp compounds and three monofluorides), ωB97M-V is off by a mean of 0.22 eV (2.9%), which passes the limit of 5% that was set beforehand, as do its trends. It had no case like this one, so this counts as unchecked.", "On 36 measured adiabatic electron affinities of transition metals' compounds (mostly oxides and carbonyls, with only two halides), ωB97M-V is off by a mean of 0.20 eV (9.8%), which passes the limit of 12% that was set beforehand, as do its trends. It had no case like this one, so this counts as unchecked.", "On 14 measured vertical detachment energies (two thirds of them of metal halides' closed-shell anions), ωB97M-V is off by a mean of 0.13 eV (2.7%), but that is too few to judge. It gave no value for 1 more. Its mean signed error is -2.0%, and its largest is 0.22 eV. Its differences between related molecules are 17% off, and 5 of the 5 that are clearly not zero have the right sign. The other methods' mean errors are PBE0-D3(BJ) 11.1% on 14, r²SCAN-D4 15.0% on 14, B2GP-PLYP-D3(BJ) 5.4% on 14, CCSD(T) 1.2% on 14.", "On 16 measured thresholds of dissociative ionisation (of halomethanes, three hydrides and three carbonyls), ωB97M-V is off by a mean of 0.25 eV (2.1%), which passes the limit of 3% that was set beforehand, as do its trends. It had no case like this one, so this counts as unchecked.", "Vertical affinities and the other thresholds have no check of their own."], "check_of_the_search": "120 of these molecules, of up to 25 atoms, were drawn at random and calculated again from other starts, with twice the search. Of 63 main-group ones, 59 kept their ionisation energies and adiabatic affinity within 0.05 eV (about 0.5% of an ionisation energy), and in 1 a value changed by over 0.2 eV or only one search found the ion. Of 57 with a transition metal, 54 kept their ionisation energies and adiabatic affinity within 0.05 eV (about 0.5% of an ionisation energy), and in none a value changed by over 0.2 eV or only one search found the ion.", "check_in_a_second_code": "Psi4 1.11 repeated ωB97M-V's single points for 56 small molecules drawn at random, from its own first guess and with no search for the electronic state. Of 99 adiabatic ionisation energies and affinities, 88 agree within 0.02 eV (about 0.2% of an ionisation energy, or 1% of an affinity), and 9 differ by over 0.1 eV. In 8 of those Psi4's total energies are the higher, as they would be if it stopped in a higher state. The median difference is 0.3 meV. ", "doubts": ["Some of these results are doubtful; see the notes after them."], "ionisation": {"vertical_ionisation_energy": {"eV": {"ωB97M-V": 8.22, "PBE0-D3(BJ)": 8.34, "r²SCAN-D4": 8.31, "B2GP-PLYP-D3(BJ)": 8.29, "CCSD(T)": 8.25}, "agreement": "They agree on its sign, and span 0.12 eV (1% of ωB97M-V's).", "of_which_eV": {"spin–orbit": -0.1}}, "adiabatic_ionisation_energy": {"eV": {"ωB97M-V": 8.16, "PBE0-D3(BJ)": 8.28, "r²SCAN-D4": 8.26, "B2GP-PLYP-D3(BJ)": 8.23, "CCSD(T)": 8.18}, "agreement": "They agree on its sign, and span 0.12 eV (1% of ωB97M-V's).", "of_which_eV": {"zero-point": 0.0, "spin–orbit": -0.09}}, "the_ion's_relaxation_from_the_neutral's_structure_in_ωB97M-V_eV": -0.07, "the_orbital_that_is_emptied_in_ωB97M-V": {"percent_on": {"Cr 3d": 55, "Cr 4s": 35, "Br 4p": 7}, "rms_radius_Å": 1.4, "without_that_electron_it_is_a": "quintet"}}, "attachment": {"vertical_electron_affinity": {"eV": {"ωB97M-V": 1.04, "PBE0-D3(BJ)": 1.14, "r²SCAN-D4": 1.21, "B2GP-PLYP-D3(BJ)": 1.04, "CCSD(T)": 1.16}, "agreement": "They agree on its sign, and span 0.17 eV (16% of ωB97M-V's).", "of_which_eV": {"spin–orbit": 0.0}}, "adiabatic_electron_affinity": {"eV": {"ωB97M-V": 1.15, "PBE0-D3(BJ)": 1.24, "r²SCAN-D4": 1.3, "B2GP-PLYP-D3(BJ)": 1.15, "CCSD(T)": 1.24}, "agreement": "They agree on its sign, and span 0.15 eV (13% of ωB97M-V's).", "of_which_eV": {"zero-point": 0.01, "spin–orbit": 0.0}}, "anion's_vertical_detachment_energy": {"eV": {"ωB97M-V": 1.31, "PBE0-D3(BJ)": 1.42, "r²SCAN-D4": 1.5, "B2GP-PLYP-D3(BJ)": 1.31, "CCSD(T)": 1.43}, "agreement": "They agree on its sign, and span 0.19 eV (15% of ωB97M-V's).", "of_which_eV": {"spin–orbit": 0.0}}, "the_ion's_relaxation_from_the_neutral's_structure_in_ωB97M-V_eV": -0.1, "the_extra_electron's_orbital_in_the_relaxed_anion_in_ωB97M-V": {"percent_on": {"Cr 4s": 54, "Cr 3d": 17, "Br 4p": 11, "beyond the free atoms' filled and partly filled shells": 17}, "rms_radius_Å": 2.4, "without_that_electron_it_is_a": "sextet"}}, "breaking": {"a_threshold_is": "The least energy that an electron has to bring, for two parts at rest in their lowest forms. An ion can appear later than that, since no barrier or rate of breaking is calculated, and attachment happens only at the molecule's resonances, which aren't calculated either. A negative threshold means that the step gives out energy. To break a bond into neutrals or an ion pair, an electron usually has to excite the molecule first, which can take several eV more than the energy given. Only the breaks that are listed were calculated, and another, such as one within a ligand or the loss of H2 or HX, may need less.", "breaks": [{"parts": [{"species": "Cr", "name": "chromium atom", "spins": {"Cr": "septet", "Cr⁺": "sextet", "Cr⁻": "sextet"}, "in_ωB97M-V_eV": {"adiabatic ionisation energy": 6.77, "adiabatic electron affinity": 0.56}}, {"species": "Br", "name": "bromine atom", "spins": {"Br": "doublet", "Br⁺": "triplet", "Br⁻": "singlet"}, "in_ωB97M-V_eV": {"adiabatic ionisation energy": 11.71, "adiabatic electron affinity": 3.23}}], "thresholds": [{"bond dissociation energy at 0 K": "CrBr → Cr + Br", "eV": {"ωB97M-V": 3.27, "PBE0-D3(BJ)": 3.21, "r²SCAN-D4": 3.28, "B2GP-PLYP-D3(BJ)": 3.32, "CCSD(T)": 3.31}, "agreement": "They agree on its sign, and span 0.11 eV (3% of ωB97M-V's).", "of_which_eV": {"zero-point": -0.02, "spin–orbit": -0.15}}, {"dissociative ionisation": "e⁻ + CrBr → Cr⁺ + Br + 2 e⁻", "eV": {"ωB97M-V": 10.04, "PBE0-D3(BJ)": 10.28, "r²SCAN-D4": 10.64, "B2GP-PLYP-D3(BJ)": 10.09, "CCSD(T)": 10.09}, "agreement": "They agree on its sign, and span 0.60 eV (6% of ωB97M-V's).", "of_which_eV": {"zero-point": -0.02, "spin–orbit": -0.15}, "dissociation_energy_of_CrBr⁺_into_these_in_ωB97M-V_eV": 1.88}, {"dissociative ionisation": "e⁻ + CrBr → Cr + Br⁺ + 2 e⁻", "eV": {"ωB97M-V": 14.98, "PBE0-D3(BJ)": 14.96, "r²SCAN-D4": 15.09, "B2GP-PLYP-D3(BJ)": 15.0, "CCSD(T)": 14.98}, "agreement": "They agree on its sign, and span 0.13 eV (1% of ωB97M-V's).", "of_which_eV": {"zero-point": -0.02, "spin–orbit": -0.2}, "dissociation_energy_of_CrBr⁺_into_these_in_ωB97M-V_eV": 6.83}, {"dissociative attachment": "e⁻ + CrBr → Cr⁻ + Br", "eV": {"ωB97M-V": 2.71, "PBE0-D3(BJ)": 2.89, "r²SCAN-D4": 2.95, "B2GP-PLYP-D3(BJ)": 2.86, "CCSD(T)": 2.68}, "agreement": "They agree on its sign, and span 0.27 eV (10% of ωB97M-V's).", "of_which_eV": {"zero-point": -0.02, "spin–orbit": -0.15}, "dissociation_energy_of_CrBr⁻_into_these_in_ωB97M-V_eV": 3.86}, {"dissociative attachment": "e⁻ + CrBr → Cr + Br⁻", "eV": {"ωB97M-V": 0.04, "PBE0-D3(BJ)": -0.05, "r²SCAN-D4": -0.05, "B2GP-PLYP-D3(BJ)": 0.09, "CCSD(T)": 0.05}, "agreement": "They leave its sign open, as one is within 0.05 eV of zero, and span 0.14 eV.", "of_which_eV": {"zero-point": -0.02, "spin–orbit": 0.0}, "dissociation_energy_of_CrBr⁻_into_these_in_ωB97M-V_eV": 1.2}, {"ion pair": "e⁻ + CrBr → Cr⁺ + Br⁻ + e⁻", "eV": {"ωB97M-V": 6.81, "PBE0-D3(BJ)": 7.02, "r²SCAN-D4": 7.32, "B2GP-PLYP-D3(BJ)": 6.85, "CCSD(T)": 6.83}, "agreement": "They agree on its sign, and span 0.51 eV (7% of ωB97M-V's).", "of_which_eV": {"zero-point": -0.02, "spin–orbit": 0.0}}]}], "notes": ["In ωB97M-V the lowest dissociative ionisation here is e⁻ + CrBr → Cr⁺ + Br + 2 e⁻, at 10.04 eV. It's the lowest in the other methods too.", "In ωB97M-V the lowest dissociative attachment here is e⁻ + CrBr → Cr + Br⁻, at 0.04 eV. It's the lowest in the other methods too."]}, "structures": [{"species": "CrBr", "spin": "sextet", "⟨S²⟩_in_ωB97M-V": 8.76, "in_ωB97X-D3(BJ)": {"parts": [{"part": "Cr", "count": 1, "Hirshfeld_charge_e": 0.37, "Hirshfeld_spin": 4.92}, {"part": "Br", "count": 1, "distances_Å": {"Cr–Br": 2.36}, "Hirshfeld_charge_e": -0.37, "Hirshfeld_spin": 0.08}], "zero_point_energy_eV": 0.018, "harmonic_wavenumbers_cm⁻¹": "296", "atoms_Å": "Cr 0.000 0.000 0.000; Br -1.468 -1.833 -0.236"}}, {"species": "CrBr⁺", "spin": "quintet", "⟨S²⟩_in_ωB97M-V": 6.05, "spins_relaxed": ["singlet", "triplet", "quintet", "septet"], "starts_relaxed": {"by DFT": 7}, "in_ωB97X-D3(BJ)": {"parts": [{"part": "Cr", "count": 1, "Hirshfeld_charge_e": 1.07, "Hirshfeld_spin": 3.95}, {"part": "Br", "count": 1, "distances_Å": {"Cr–Br": 2.256}, "Hirshfeld_charge_e": -0.07, "Hirshfeld_spin": 0.05}], "zero_point_energy_eV": 0.023, "harmonic_wavenumbers_cm⁻¹": "376", "atoms_Å": "Cr 0.000 0.000 0.000; Br -1.455 -1.716 -0.158"}}, {"species": "CrBr⁻", "spin": "septet", "⟨S²⟩_in_ωB97M-V": 12.0, "spins_relaxed": ["singlet", "triplet", "quintet", "septet"], "electronic_energies_of_other_low_spins_over_this_one_eV": {"quintet": {"ωB97M-V": 0.07, "PBE0-D3(BJ)": 0.34, "r²SCAN-D4": 0.44, "B2GP-PLYP-D3(BJ)": 0.2, "note": "This is a mixture of spins (⟨S²⟩ is 6.65 in ωB97M-V), so the pure quintet's gap may differ much."}}, "starts_relaxed": {"by DFT": 10}, "in_ωB97X-D3(BJ)": {"parts": [{"part": "Cr", "count": 1, "Hirshfeld_charge_e": -0.44, "Hirshfeld_spin": 5.89}, {"part": "Br", "count": 1, "distances_Å": {"Cr–Br": 2.559}, "Hirshfeld_charge_e": -0.56, "Hirshfeld_spin": 0.11}], "zero_point_energy_eV": 0.011, "harmonic_wavenumbers_cm⁻¹": "182", "atoms_Å": "Cr 0.000 0.000 0.000; Br -1.628 -1.965 -0.192"}}], "notes_on_the_results": {"doubts": ["The spin–orbit shift, which is only rough for a transition metal's ions, is 0.20 eV for e⁻ + CrBr → Cr + Br⁺ + 2 e⁻ (and over 0.1 eV for 3 more thresholds).", "In r²SCAN-D4, CrBr⁺ slid away from the electronic state that it started in.", "The quintet of CrBr⁻ lies too close to its septet to be sure of its spin.", "In r²SCAN-D4, CrBr⁺ at the neutral's structure slid away from the electronic state that it started in."]}, "run_times": ["ωB97X-D3(BJ) relaxations of a neutral species, with its vibrations, and its single points in four functionals and with spin–orbit coupling, and its ions at that structure, its Hartree–Fock orbitals and its dipole in small fields, in PySCF, 3 runs (1 to 2 atoms): 18 to 285 s each on 4 vCPUs (AMD EPYC).", "CCSD(T) in a quadruple-zeta basis, in PySCF, 3 runs (2 atoms): 55 to 192 s each on 8 vCPUs (AMD EPYC, Intel Xeon).", "ωB97X-D3(BJ) relaxations of a cation, with its vibrations, and its single points in four functionals and with spin–orbit coupling, in PySCF, 3 runs (1 to 2 atoms): 17 to 231 s each on 4 vCPUs (AMD EPYC).", "ωB97X-D3(BJ) relaxations of an anion, with its vibrations, and its single points in four functionals and with spin–orbit coupling, in PySCF, 3 runs (1 to 2 atoms): 22 to 291 s each on 4 vCPUs (AMD EPYC).", "CCSD(T) in a quadruple-zeta basis, in PySCF, 6 runs (1 atoms): 13 to 25 s each on 4 vCPUs (AMD EPYC)."]}